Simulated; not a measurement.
{"formula": "AgScO2", "space_group": "R-3m", "property": "point defect", "of": {"defect": "interstitial Sc"}, "method": {"name": "HSE06 supercell at one k-point, with the atoms held where r²SCAN left them after a search in PBEsol, and corrected for its size", "program": "VASP 6.6.1, with our DFT code for the band gap and the permittivities, and pydefect 0.10.1 for the correction", "known_error": "This sort of defect wasn't checked systematically, but donors' levels deeper than 0.1 eV were 0.3 eV from measured ones on average, and anion vacancies' 0.5 eV."}, "notes": ["Charges from +3 to −3 were calculated, in a supercell of 64 atoms whose images lie 9.7 Å apart. There, at one mean-value k-point, away from Γ, VASP relaxed 20 defect structures with PBEsol, and then, with r²SCAN, the best at each charge that the defect held. A relaxation stops, often at its first step in the second functional, once it is predicted to gain under 4 meV more in the first or 8 meV in the second, and that gain is counted. One that runs out of steps may have up to 50 meV left. The size correction (after Kumagai and Oba) uses a static permittivity of 8.4 to 14.1 by axis.", "Each charge's spin was chosen at a k-point that splits degenerate levels, and in PBEsol unless another came close there, so a higher one may be the true one. Only its likeliest places were calculated, so a lower one may have been missed. Only the nearest neighbours are listed, so longer bonds may be left out.", "The remaining notes are on the crystal's structure and ground state.", "r²SCAN puts Cu's and Ag's filled d levels too high, so such a compound's gap is typically 0.8 to 1.5 eV too narrow, and can close."], "caution": "Some of these results are doubtful; see the notes after them.", "structure": {"cell": {"a": 3.204, "c": 18.604}, "sites": [["Ag", "3a", 0, 0, 0], ["Sc", "3b", 0, 0, 0.5], ["O", "6c", 0, 0, 0.1116]], "relaxed_in": "r²SCAN", "starting_structure": "a calculated one from the Materials Project"}, "values": {"host_band_gap_eV": 3.51, "stable_charges": [3, 2, 1, 0, -1, -3], "further_charges_may_be_stable": true, "transition_levels": [{"charges": "+3/+2", "above_valence_band_eV": 2.14, "below_conduction_band_eV": 1.38}, {"charges": "+2/+1", "above_valence_band_eV": 2.31, "below_conduction_band_eV": 1.2}, {"charges": "+1/0", "above_valence_band_eV": 2.8, "below_conduction_band_eV": 0.71}, {"charges": "0/-1", "above_valence_band_eV": 2.91, "below_conduction_band_eV": 0.6}, {"charges": "-1/-3", "above_valence_band_eV": 3.39, "below_conduction_band_eV": 0.13}]}, "ground_state": {"method": "r²SCAN", "program": "our DFT code", "energy_above_hull_meV_per_atom": 0, "magnetic_order": "none"}, "notes_on_the_results": {"notes": ["VASP then ran HSE06 on seven of the defect's structures and on the perfect cell, with the atoms held. Those are the states that were stable in r²SCAN or might become so, with any other spin that lay lowest in PBEsol but that neither of the two could hold, and the hybrid hasn't tested any other charge. The valence-band top is the perfect cell's highest level, moved by r²SCAN's step from its k-point to the true top, and the gap of 3.5 eV is HSE06's by our DFT code.", "As the Fermi level rises through the gap, the defect's charge goes from +3 to +2, then +1, then 0, then −1, then −3. (+3/+2) lies 2.14 eV above the valence-band top and 1.38 eV below the conduction-band bottom. (+2/+1) lies 2.31 eV above the valence-band top and 1.20 eV below the conduction-band bottom. (+1/0) lies 2.80 eV above the valence-band top and 0.71 eV below the conduction-band bottom. (0/−1) lies 2.91 eV above the valence-band top and 0.60 eV below the conduction-band bottom. (−1/−3) lies 3.39 eV above the valence-band top and 0.13 eV below the conduction-band bottom. It takes more than one electron at once, but there the charge −2 lies 0.07 eV higher, so near that a negative U isn't shown.", "Counting from the valence-band top, the study from r²SCAN's energies, in the same gap, has (+3/+2) at 2.15 eV; (+2/+1) at 2.29 eV; (+1/0) at 2.82 eV; (0/−1) at 2.87 eV; (−1/−2) at 3.26 eV; (−2/−3) at 3.26 eV.", "At a charge of +3, it has 3 O at 1.99 Å, and 3 Ag atoms have moved 0.7 Å away from it. At a charge of +2, with one unpaired electron and 43% of the atoms' spin on one Ag and one Sc, it has 3 O at 1.93 to 2.02 Å, and 3 Ag atoms have moved 0.6 to 0.8 Å away from it. At a charge of +1, it has 3 O at 1.91 to 2.04 Å, and one Ag atom has moved 0.8 Å away from it. At a charge of 0, with one unpaired electron and 44% of the atoms' spin on two Ag and one Sc, it has 3 O at 1.96 to 2.05 Å, and one Sc atom has moved 0.9 Å away from it. At a charge of −1, it has 3 O at 1.97 to 2.06 Å, and one Sc atom has moved 1.0 Å away from it.", "Where Sc has a partly filled d or f shell, its levels are less sure, since its structures and spins come from semilocal functionals, and a hybrid too can misplace such a shell. That near the conduction-band bottom, and at so high a charge, (−1/−3) may not lie in the gap at all, given the error of the correction for the cell's size.", "The charges +2 and 0 are stable by 0.08 eV at most, which is within this method's error, so they may not all be stable. HSE06 often makes so wide a gap too narrow, by a few tenths of an eV or, in the widest, by over 2 eV, so levels may lie further from one edge or both than is given, and one just inside the true gap may be missed."]}, "run_times": {"this_property": ["Our DFT code, r²SCAN single point (4 atoms, 196 k-points): 5 s on 4 vCPUs (AMD EPYC).", "Our DFT code, HSE06 single point with band energies, 2 runs (4 atoms, 196 k-points): 13 s (bands at 1 k-point) and 21 s (bands at 2 k-points) on 16 vCPUs (AMD EPYC).", "Our DFT code, r²SCAN single point with band energies (4 atoms, 432 k-points, bands at 4 k-points): 6 s on 4 vCPUs (AMD EPYC).", "Our DFT code, r²SCAN DFPT Γ-point phonons, permittivity and Born charges with their ground state (4 atoms, 196 k-points, further k-points of its own for the field's response): 20 s on 4 vCPUs (AMD EPYC).", "pydefect, finite-size charge corrections, 29 runs: 2 to 4 s each on 4 vCPUs, summing to 83 s.", "Its runs, timed or not, include those on the perfect crystal, and the semilocal search for the defect's structures."]}}